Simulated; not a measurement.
{"formula": "AgIn(SO4)2", "space_group": "C2/m", "property": "point defect", "of": {"defect": "In vacancy"}, "method": {"name": "HSE06 supercell at one k-point, with the atoms held where r²SCAN left them after a search in PBEsol, and corrected for its size", "program": "VASP 6.6.1, with our DFT code for the band gap and the permittivities, and pydefect 0.10.1 for the correction", "known_error": "This sort of defect wasn't checked systematically, but donors' levels deeper than 0.1 eV were 0.3 eV from measured ones on average, and anion vacancies' 0.5 eV; it binds localised holes less deeply than our study in r²SCAN, by up to 2 eV in the widest gaps."}, "notes": ["Charges from +1 to −3 were calculated, in a supercell of 96 atoms whose images lie 11.1 Å apart. There, at one mean-value k-point, away from Γ, VASP relaxed 26 defect structures with PBEsol, and then, with r²SCAN, the best at each charge that the defect held. A relaxation stops, often at its first step in the second functional, once it is predicted to gain under 4 meV more in the first or 8 meV in the second, and that gain is counted. One that runs out of steps may have up to 50 meV left. The size correction (after Kumagai and Oba) uses a static permittivity of 5.7 to 12.8 by axis.", "The remaining notes are on the crystal's structure and ground state.", "r²SCAN puts Cu's and Ag's filled d levels too high, so such a compound's gap is typically 0.8 to 1.5 eV too narrow, and can close."], "caution": "Some of these results are doubtful; see the notes after them.", "structure": {"cell": {"a": 8.226, "b": 5.336, "c": 7.407, "beta": 89.82}, "sites": [["Ag", "2a", 0, 0, 0], ["In", "2c", 0, 0, 0.5], ["S", "4i", 0.359, 0, 0.2761], ["O", "4i", 0.2519, 0, 0.4375], ["O", "4i", 0.2747, 0, 0.1057], ["O", "8j", 0.0336, 0.2733, 0.711]], "relaxed_in": "r²SCAN", "starting_structure": "a calculated one, made by putting other elements into a structure from the Materials Project or the Crystallography Open Database and relaxing it with the learned potential PET-OMat"}, "values": {"host_band_gap_eV": 4.31, "stable_charges": [0, -1, -2, -3], "further_charges_may_be_stable": true, "transition_levels": [{"charges": "0/-1", "above_valence_band_eV": null, "below_conduction_band_eV": null}, {"charges": "-1/-2", "above_valence_band_eV": null, "below_conduction_band_eV": null}, {"charges": "-2/-3", "above_valence_band_eV": null, "below_conduction_band_eV": null}]}, "ground_state": {"method": "r²SCAN", "program": "our DFT code", "energy_above_hull_meV_per_atom": 4, "magnetic_order": "none"}, "notes_on_the_results": {"notes": ["VASP then ran HSE06 on two of the defect's structures and on the perfect cell, with the atoms held. Those are the states that were stable in r²SCAN or might become so. The valence-band top is the perfect cell's highest level, moved by r²SCAN's step from its k-point to the true top, and the gap of 4.3 eV is HSE06's by our DFT code.", "A hybrid can put a charge's structures and spins in another order than r²SCAN does, and tends to favour bonds between anions. So any other one that r²SCAN had relaxed was to be repeated too, if by r²SCAN's differences of energy it would come within 0.2 eV of being stable in HSE06, within 0.5 eV at a charge that HSE06 hadn't yet run, or within 0.8 eV where it has more such bonds than r²SCAN's choice. That added one run, at a charge of −1. By that, the charge of −1 comes out stable too. One further state at a charge of 0 was left out, since r²SCAN holds its carriers only loosely. It may be stable all the same.", "As the Fermi level rises through the gap, the defect's charge goes from 0 to −1, then −2, then −3. (0/−1) isn't settled: at a charge of 0, its hole might trap itself in so polar a crystal, and no distortion that would trap it was calculated. It isn't known whether the defect can turn positive.", "At a charge of −3, its 6 nearest O (at first 2.12 to 2.16 Å away) move by up to 0.3 Å outwards. At a charge of −2, with one unpaired electron and 49% of the atoms' spin on one Ag, its 6 nearest O (at first 2.12 to 2.16 Å away) move by up to 0.4 Å outwards and 0.2 Å inwards. At a charge of −1, its 6 nearest O (at first 2.12 to 2.16 Å away) move by up to 0.2 Å outwards and 0.4 Å inwards, and two O have formed a bond of 1.45 Å.", "At a charge of +1 at least one starting structure didn't settle, or rearranged the whole cell, and is left out. At a charge of −1 or above, the vacancy's holes can bond the anions around it in many ways. So further starting structures brought those anions together, or moved one towards the empty site. The most promising new structures, if any, were also relaxed in r²SCAN, and count where it finds them clearly lower. A still lower one isn't ruled out.", "The study in r²SCAN has these doubts, which the hybrid hasn't tested. With the Fermi level at the valence-band top, Ag on In's site and a distant vacancy of Ag together cost 2.7 eV less, so there this vacancy may turn into such a pair.", "HSE06 often makes so wide a gap too narrow, by a few tenths of an eV or, in the widest, by over 2 eV, so levels may lie further from one edge or both than is given, and one just inside the true gap may be missed.", "Separate calculations, on this crystal or similar ones, suggest that, at a charge of 0, −1, −2 or −3, the vacancy may have a lower structure than this search found, in which an atom of another element has left its own site for the empty one. So the values that this is estimated to change most aren't given, and others may be off by some tenths of an eV. The other values and notes are for the structures that were found, which may persist behind a barrier that wasn't calculated."]}, "run_times": {"this_property": ["Our DFT code, r²SCAN single point (12 atoms, 63 k-points): 12 s on 4 vCPUs (Intel Xeon).", "Our DFT code, HSE06 single point with band energies (12 atoms, 63 k-points, bands at 2 k-points): 64 s on 16 vCPUs (Intel Xeon).", "Our DFT code, r²SCAN single point with band energies (12 atoms, 147 k-points, bands at 4 k-points): 20 s on 4 vCPUs (Intel Xeon).", "Our DFT code, r²SCAN DFPT Γ-point phonons, permittivity and Born charges with their ground state (12 atoms, 63 k-points, further k-points of its own for the field's response): 27 s on 16 vCPUs (AMD EPYC).", "pydefect, finite-size charge corrections, 34 runs: 2 to 7 s each on 4 vCPUs, summing to 1.7 min.", "Its runs, timed or not, include those on the perfect crystal, and the semilocal search for the defect's structures."]}}